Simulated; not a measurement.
{"formula": "FeIn2TeSe3", "space_group": "P1", "property": "relaxed structure and formation energy", "method": {"name": "r²SCAN+rVV10", "program": "dft"}, "notes": ["A learned potential took the relaxation's first steps, and DFT finished it. No distortion of lower symmetry was looked for, except any that an order of spins or orbitals brings, so the crystal may be unstable against one.", "The values with spin–orbit coupling rest on a further run, with no atom moved and the spins started along c. All the others leave it out.", "The hull is built from a list of measured and predicted phases of these elements, in the same method. Most of those were relaxed by a learned potential and then loosely by DFT, which in a few left the potential's cell as it was.", "In our tests the cohesive energies of 22 transition metals missed by 0.4 eV per atom on average, and a compound carries its elements' errors in proportion.", "A label such as In1 counts that element's sites, in the structure's order.", "Our list of phases has no other structure of this formula, so none was compared.", "Its gap is called direct or indirect in the zone of the magnetic cell, which is twice as large as the crystal's primitive cell and folds its bands.", "Without a U, the gap in r²SCAN+rVV10 of a compound with moments on an open d shell can be several times too narrow.", "r²SCAN+rVV10 can choose the wrong magnetic order, or give one to a crystal that really has none."], "structure": {"cell": {"a": 5.847, "b": 5.906, "c": 7.069, "alpha": 113.87, "beta": 113.42, "gamma": 90.78}, "sites": [["Fe", "1a", 0, 0, 0], ["In", "1a", 0.5098, 0.477, 0.9864], ["In", "1a", 0.7405, 0.2202, 0.4761], ["Te", "1a", 0.1338, 0.6439, 0.7159], ["Se", "1a", 0.3543, 0.3721, 0.2472], ["Se", "1a", 0.6225, 0.0757, 0.7346], ["Se", "1a", 0.9102, 0.8516, 0.2459]], "relaxed_in": "r²SCAN+rVV10", "before_relaxation": {"source": "a calculated one from the Open Quantum Materials Database", "space_group": "P1", "cell": {"a": 5.937, "b": 5.94, "c": 7.146, "alpha": 113.27, "beta": 113.17, "gamma": 91.1}, "sites": [["Fe", "1a", 0, 0, 0], ["In", "1a", 0.5099, 0.483, 0.9947], ["In", "1a", 0.7418, 0.2262, 0.4854], ["Te", "1a", 0.1333, 0.6533, 0.721], ["Se", "1a", 0.3464, 0.3631, 0.2485], ["Se", "1a", 0.626, 0.0759, 0.7458], ["Se", "1a", 0.9089, 0.8609, 0.2459]]}}, "values": {"formation_energy_eV_per_atom": -0.494, "energy_above_hull_meV_per_atom": 36, "cohesive_energy_eV_per_atom": 3.47, "band_gap_eV": 0.55, "gap_is_direct": false, "least_direct_gap_eV": 0.81, "density_g_per_cm3": 5.39, "volume_Å3_per_atom": 28.62, "magnetic_order": "antiferromagnetic", "kind_of_order_is_decided_in_this_method": true, "net_moment_μB_per_formula_unit": 0.0, "formation_energy_with_spin_orbit_eV_per_atom": -0.492, "band_gap_with_spin_orbit_eV": 0.54, "dimensions_of_bonding": 3, "is_polar": true, "nearest_neighbours_Å": {"Fe–Se": 2.45, "In–Se": 2.6, "Fe–Te": 2.63}, "neighbours": {"Fe": "3 Se (2 at 2.45 and 1 at 2.46 Å) and 1 Te at 2.63 Å [FeSe₃Te tetrahedron, angles 102 to 113°]", "In1 and In2": "3 Se at 2.60 to 2.63 Å and 1 Te at 2.77 to 2.78 Å [InSe₃Te tetrahedron, angles 103 to 119°]", "Te": "1 Fe at 2.63 Å and 2 In at 2.77 and 2.78 Å", "Se1, Se2 and Se3": "1 Fe at 2.45 to 2.46 Å and 2 In at 2.60 to 2.63 Å"}, "shortest_distances_of_other_pairs_Å": {"Fe–In": 3.99}, "lowest_mixture_of_other_formulas": [{"formula": "In2Se3", "space_group": "I4_1/amd", "share_of_atoms": 0.476, "formation_energy_eV_per_atom": -0.674, "structure_is_by_analogy": true}, {"formula": "FeSe", "space_group": "P4/nmm", "share_of_atoms": 0.286, "formation_energy_eV_per_atom": -0.382, "structure_is_from": "the Materials Project"}, {"formula": "In2Te3", "space_group": "Cc", "share_of_atoms": 0.238, "formation_energy_eV_per_atom": -0.42, "structure_is_from": "our own calculations"}], "energy_above_that_mixture_meV_per_atom": 36}, "notes_on_the_results": {"notes": ["Through its 1 Te and 3 Se, Fe shares corners with 8 In. Through its 1 Te and 3 Se, each In shares corners with 4 Fe and 4 In (In–Se/Te–In 100 to 103°).", "The formation energy is relative to ferromagnetic bcc Fe, fcc In, trigonal Te and trigonal Se."], "on_the_method": {"known_error": "On compounds with a large volume per atom in our tests, it missed measured formation enthalpies by 0.06 eV per atom and volumes by 1.7% on average. Its competing phases and elements may have used any of our builds. Put on one zero, their energies agreed within 0.13 meV per atom in nine of ten, but about one magnetic run in fifty ended in another state."}}, "run_times": {"relaxation_and_ground_state": ["The learned potential PET-OMat, first guess at the structure, which DFT may not use (7 atoms): 13 s on 4 vCPUs (AMD EPYC).", "r²SCAN+rVV10 single point, 2 runs (7 atoms): 17 s (100 k-points, light settings) and 42 s (4×4×4 k-mesh, spin-polarised) on 4 vCPUs (AMD EPYC).", "r²SCAN+rVV10 single point, 18 runs (spin-polarised): from 9 s (7 atoms, 100 k-points, light settings) to 93 s (14 atoms, 120 k-points) on 16 vCPUs, summing to 6.1 min.", "r²SCAN+rVV10 relaxation (7 atoms, 100 k-points, spin-polarised, 7 steps): 28 s on 16 vCPUs (AMD EPYC).", "r²SCAN+rVV10 single point with band energies, 3 runs (14 atoms, spin-polarised): from 19 s (32 k-points, bands at 13 k-points) to 1.9 min (120 k-points, bands at 192 k-points) on 16 vCPUs (AMD EPYC), summing to 3.0 min.", "r²SCAN+rVV10+SOC single point with band energies (14 atoms, 32 k-points, bands at 13 k-points): 50 s on 16 vCPUs (AMD EPYC).", "Together these used 2.8 vCPU-hours."]}}